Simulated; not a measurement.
{"formula": "MnHCO3", "space_group": "P2_1/c", "property": "Bader charges", "method": {"name": "r²SCAN+U+rVV10 (U = 1.7 eV on Mn), with Bader's analysis of the density", "program": "our DFT code", "known_error": "In our tests on over 100 crystals, our DFT code's and VASP's mean charges of an element differed by 0.01 e in the median, and by about 0.3 e at most, in perchlorates, where our DFT code's match a calculation with all the electrons."}, "notes": ["Sites are numbered by element in the order of the structure's list, and are given only where an element's atoms differ by 0.05 e or more.", "A Bader charge is not an oxidation state: in a salt it's usually smaller, and in an alloy it also counts how the atoms share the space.", "Our own script averages the atoms' charges, and gives any maximum of the density on a bond between two like atoms of a non-metal or metalloid to those atoms.", "The remaining notes are on the crystal's structure and ground state.", "In our tests on oxides of divalent Mn or Ni, the gap in r²SCAN with a U was mostly too narrow, by up to 1.8 eV.", "r²SCAN+U+rVV10 can choose the wrong magnetic order, or give one to a crystal that really has none."], "structure": {"cell": {"a": 10.723, "b": 5.689, "c": 13.759, "beta": 119.48}, "sites": [["Mn", "4e", 0.039, 0.228, 0.2018], ["Mn", "4e", 0.2881, 0.7402, 0.3003], ["Mn", "4e", 0.3721, 0.221, 0.7046], ["H", "4e", 0.1306, 0.5255, 0.112], ["H", "4e", 0.1839, 0.4931, 0.8908], ["H", "4e", 0.4757, 0.0011, 0.1149], ["C", "4e", 0.1604, 0.576, 0.5423], ["C", "4e", 0.1841, 0.1087, 0.9705], ["C", "4e", 0.4948, 0.5984, 0.037], ["O", "4e", 0.0739, 0.7382, 0.4927], ["O", "4e", 0.1213, 0.0671, 0.8674], ["O", "4e", 0.1333, 0.5573, 0.8156], ["O", "4e", 0.1806, 0.0422, 0.6866], ["O", "4e", 0.2302, 0.5443, 0.6467], ["O", "4e", 0.2614, 0.2167, 0.5177], ["O", "4e", 0.412, 0.7328, 0.4901], ["O", "4e", 0.4277, 0.0703, 0.3591], ["O", "4e", 0.4739, 0.5694, 0.3107]], "relaxed_in": "r²SCAN+U+rVV10 (U = 1.7 eV on Mn)", "starting_structure": "a measured one from the Crystallography Open Database"}, "values": {"mean_charges_e": {"Mn": 1.58, "H": 0.6, "C": 1.75, "O": -1.31}, "charges_of_unlike_sites_e": {"O1": -1.27, "O2": -1.31, "O3": -1.34, "O4": -1.35, "O5": -1.32, "O6": -1.27, "O7": -1.27, "O8": -1.31, "O9": -1.34}, "mean_basin_volumes_Å3": {"Mn": 10.6, "H": 2.0, "C": 4.6, "O": 14.5}}, "ground_state": {"method": "r²SCAN+U+rVV10", "program": "our DFT code", "energy_above_hull_meV_per_atom": 72, "magnetic_order": "antiferromagnetic"}, "run_times": {"this_property": ["Our DFT code, r²SCAN+U+rVV10 single point with Bader charges (144 atoms, 30 k-points, spin-polarised): 4.0 min on 32 vCPUs (AMD EPYC)."]}}